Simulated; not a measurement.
{"series": "Knocking Si, kicked with any ligands of its own, off α-cristobalite SiO₂(101) with 4.9 single silanols per nm², along the normal, after a modification (added HF)", "what_changes": "the coverage, and with it the site", "about": "These values are gathered from the members' own records, and the series may have further members that aren't given here. A pair of members is compared in the methods that have both. The methods disagree on it if two put it in opposite orders, each by more than any stated margin, and it's otherwise too close to tell if one is within that margin. Signs are counted likewise. A percentage is null where the mean size is within the margin. Agreement between methods doesn't show that they're right.", "quantities": [{"quantity": "the least kick that takes it off, in eV", "methods_and_checks": ["Molecular dynamics in r²SCAN in VASP, on few k-points, with each threshold found to within 3%. Where surfaces are compared, each has one site, chosen for its few bonds to the host, and beside a foreign atom if any is. It needn't be the easiest site. A group's atoms all get the same velocity, and the threshold for a recoil of just one of them could be quite different. A sample was searched again in other functionals. Three thresholds in r²SCAN were checked against electron-beam damage. A threshold's largest part is the energy to free an atom, which was checked by 24 elements' cohesive energies, without zero-point or spin–orbit terms. In r²SCAN those are a mean of 0.36 eV (6%) off, and the differences between elements 0.51 eV (25%), of which 94% have the right sign. The three thresholds meet the marks that were set beforehand, and those differences miss theirs, of 20%. Neither check has a surface of this sort, so it's unchecked."], "members": [{"member": "none: Si(OH) from atom 80, with 3 bonds to O", "note": "A weaker kick tears the group apart, so this doesn't show how strongly its leading atom is held. Its own record lists doubts.", "r²SCAN": 24.7}, {"member": "1 in the cell, or 0.6 per nm²: SiF from atom 80, with 3 bonds to O", "note": "A weaker kick tears the group apart, so this doesn't show how strongly its leading atom is held. Its own record lists doubts.", "r²SCAN": 27.5}]}, {"quantity": "the frozen removal energy, in eV", "methods_and_checks": ["In VASP, on few k-points. The energy to take the kicked atoms far away with every atom frozen, theirs and the slab's, as single points on the r²SCAN structure. The slab and the free atoms are each neutral, and each the lowest that a few starting spins led to. The other methods start from r²SCAN's electronic states, and only rVV10 has long-range dispersion. Nothing relaxes, so it's more than a desorption energy. It can't be measured."], "members": [{"member": "none: Si(OH) from atom 80, with 3 bonds to O", "note": "Its own record lists doubts.", "r²SCAN": 16.13, "r²SCAN+rVV10": 16.33, "PBEsol": 16.23, "RPBE": 14.62, "HSE06": 16.0}, {"member": "1 in the cell, or 0.6 per nm²: SiF from atom 80, with 3 bonds to O", "note": "Its own record lists doubts.", "r²SCAN": 16.27, "r²SCAN+rVV10": 16.46, "PBEsol": 16.44, "RPBE": 14.77, "HSE06": 16.07}], "agreement": {"margin": 0.1, "all methods": {"on_each_member's_sign": {"agree": 2, "disagree": 0}, "on_each_pair's_order": {"agree": 0, "disagree": 0, "too_close_to_tell": 1}}, "r²SCAN+rVV10 against r²SCAN": {"on_each_member's_sign": {"agree": 2, "disagree": 0}, "on_each_pair's_order": {"agree": 1, "disagree": 0}, "mean_difference": 0.195, "mean_absolute_difference_as_percent_of_the_mean_size": 1.2, "mean_absolute_difference_in_changes_between_members_as_percent_of_their_mean_size": 7.1}, "PBEsol against r²SCAN": {"on_each_member's_sign": {"agree": 2, "disagree": 0}, "on_each_pair's_order": {"agree": 1, "disagree": 0}, "mean_difference": 0.135, "mean_absolute_difference_as_percent_of_the_mean_size": 0.8, "mean_absolute_difference_in_changes_between_members_as_percent_of_their_mean_size": 50.0}, "RPBE against r²SCAN": {"on_each_member's_sign": {"agree": 2, "disagree": 0}, "on_each_pair's_order": {"agree": 1, "disagree": 0}, "mean_difference": -1.5, "mean_absolute_difference_as_percent_of_the_mean_size": 9.3, "mean_absolute_difference_in_changes_between_members_as_percent_of_their_mean_size": 7.1}, "HSE06 against r²SCAN": {"on_each_member's_sign": {"agree": 2, "disagree": 0}, "on_each_pair's_order": {"agree": 0, "disagree": 0, "too_close_to_tell": 1}, "mean_difference": -0.165, "mean_absolute_difference_as_percent_of_the_mean_size": 1.0, "mean_absolute_difference_in_changes_between_members_as_percent_of_their_mean_size": 50.0}}}]}